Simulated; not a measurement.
{"formula": "BaYScO4", "space_group": "Pnma", "property": "relaxed structure and formation energy", "method": {"name": "r²SCAN", "program": "dft", "known_error": "On oxides and halides in our tests, it missed measured formation enthalpies by 0.07 eV per atom and volumes by 1% on average. Its competing phases and elements may have used any of our builds. Put on one zero, their energies agreed within 0.13 meV per atom in nine of ten, but about one magnetic run in fifty ended in another state."}, "notes": ["A learned potential took the relaxation's first steps, and DFT finished it. No distortion of lower symmetry was looked for, except any that an order of spins or orbitals brings, so the crystal may be unstable against one.", "The hull is built from a list of measured and predicted phases of these elements, in the same method. Most of those were relaxed by a learned potential and then loosely by DFT, which in a few left the potential's cell as it was.", "In our tests the cohesive energies of 22 transition metals missed by 0.4 eV per atom on average, and a compound carries its elements' errors in proportion.", "A label such as Ba1 counts that element's sites, in the structure's order.", "Our list of phases has no other structure of this formula, so none was compared.", "The gap in r²SCAN is typically 20 to 30% too narrow, by our tests."], "structure": {"cell": {"a": 13.51, "b": 5.786, "c": 10.472}, "sites": [["Ba", "4c", 0.0897, 0.25, 0.1081], ["Ba", "4c", 0.2874, 0.25, 0.8314], ["Y", "4c", 0.0822, 0.25, 0.4822], ["Y", "4c", 0.3576, 0.25, 0.1869], ["Sc", "4c", 0.0312, 0.25, 0.7811], ["Sc", "4c", 0.3074, 0.25, 0.4758], ["O", "4c", 0.2054, 0.25, 0.3129], ["O", "4c", 0.4079, 0.25, 0.6239], ["O", "8d", 0.0094, 0.0046, 0.6362], ["O", "8d", 0.1142, 0.5008, 0.8665], ["O", "8d", 0.212, 0.0054, 0.554]], "relaxed_in": "r²SCAN", "before_relaxation": {"source": "a guess, made by putting other elements into another crystal's structure, and relaxing or resizing it with learned potentials", "space_group": "Pnma", "cell": {"a": 13.509, "b": 5.786, "c": 10.467}, "sites": [["Ba", "4c", 0.0874, 0.25, 0.1065], ["Ba", "4c", 0.287, 0.25, 0.8305], ["Y", "4c", 0.0821, 0.25, 0.4811], ["Y", "4c", 0.3569, 0.25, 0.1858], ["Sc", "4c", 0.0311, 0.25, 0.7805], ["Sc", "4c", 0.3075, 0.25, 0.4757], ["O", "4c", 0.2054, 0.25, 0.3113], ["O", "4c", 0.4082, 0.25, 0.6235], ["O", "8d", 0.0095, 0.0046, 0.6361], ["O", "8d", 0.1134, 0.5014, 0.8666], ["O", "8d", 0.2119, 0.0059, 0.5529]]}}, "values": {"formation_energy_eV_per_atom": -3.619, "energy_above_hull_meV_per_atom": 0, "cohesive_energy_eV_per_atom": 6.7, "band_gap_eV": 4.23, "gap_is_direct": false, "least_direct_gap_eV": 4.24, "density_g_per_cm3": 5.44, "volume_Å3_per_atom": 14.62, "magnetic_order": "none", "dimensions_of_bonding": 3, "is_polar": false, "nearest_neighbours_Å": {"Sc–O": 1.94, "Y–O": 2.24, "Ba–O": 2.65}, "neighbours": {"Ba1": "12 O at 2.65 to 3.45 Å [distorted BaO₁₂ cuboctahedron]", "Ba2": "11 O (7 at 2.72 to 2.90 and 4 at 3.34 to 3.39 Å)", "Y1 and Y2": "7 O at 2.24 to 2.44 Å", "Sc1": "5 O (1 at 1.94, 2 at 2.04 and 2 at 2.10 Å) [ScO₅ square pyramid]", "Sc2": "6 O at 2.06 to 2.19 Å [ScO₆ octahedron, angles 84 to 96°]", "O1": "1 Sc at 2.19 Å, 2 Y at 2.43 and 2.44 Å and 3 Ba (1 at 2.65 and 2 at 2.90 Å)", "O2": "2 Sc at 1.94 and 2.06 Å (162° apart) and 4 Ba (1 at 2.72, 2 at 2.90 and 1 at 3.45 Å)", "O3": "1 Sc at 2.10 Å, 3 Y (1 at 2.29, 1 at 2.36 and 1 at 2.38 Å) and 2 Ba at 3.34 Å", "O4": "2 Sc at 2.04 and 2.12 Å (173° apart), 1 Y at 2.40 Å and 3 Ba (1 at 2.78, 1 at 2.94 and 1 at 3.12 Å)", "O5": "1 Sc at 2.08 Å, 2 Y at 2.24 and 2.37 Å and 3 Ba (1 at 2.76, 1 at 3.11 and 1 at 3.39 Å)"}, "shortest_distances_of_other_pairs_Å": {"Y–Sc": 3.04, "Ba–Sc": 3.5, "Y–Y": 3.51, "Ba–Y": 3.71, "Ba–Ba": 3.94, "Sc–Sc": 3.95}, "lowest_mixture_of_other_formulas": [{"formula": "Ba3Sc4O9", "space_group": "R-3", "share_of_atoms": 0.381, "formation_energy_eV_per_atom": -3.522, "structure_is_by_analogy": true}, {"formula": "Ba3Y2Sc2O9", "space_group": "R-3", "share_of_atoms": 0.381, "formation_energy_eV_per_atom": -3.51, "structure_is_from": "our own calculations"}, {"formula": "Y2O3", "space_group": "Ia-3", "share_of_atoms": 0.238, "formation_energy_eV_per_atom": -3.871, "structure_is_from": "the Materials Project"}], "energy_above_that_mixture_meV_per_atom": -18}, "notes_on_the_results": {"notes": ["Through its 12 O, Ba1 shares faces with 5 Ba, 3 Y and 6 Sc, and corners with 5 Ba, 6 Y and 1 Sc. Through its 11 O, Ba2 shares faces with 3 Ba, 4 Y and 4 Sc, edges with 3 Y and 1 Sc, and corners with 9 Ba and 2 Y. Through its 7 O, Y1 shares faces with 3 Ba and 1 Sc, edges with 2 Ba, 5 Y and 1 Sc, and corners with 4 Ba, 1 Y and 2 Sc. Through its 7 O, Y2 shares faces with 4 Ba and 1 Sc, edges with 1 Ba, 3 Y and 2 Sc, and corners with 4 Ba, 1 Y and 2 Sc. Through its 5 O, Sc1 shares faces with 4 Ba, edges with 1 Ba and 3 Y, and corners with 2 Y and 3 Sc (Sc–O–Sc 162 to 173°). Through its 6 O, Sc2 shares faces with 6 Ba and 2 Y, and corners with 1 Ba, 2 Y and 3 Sc (Sc–O–Sc 162 to 173°).", "The formation energy is relative to bcc Ba, hcp Y (ferromagnetic in r²SCAN, unlike the real metal; the moments lower that metal by about 40 meV per Y atom), hcp Sc (ferromagnetic in r²SCAN, unlike the real metal; the moments lower that metal by about 40 meV per Sc atom) and O₂ molecules.", "The relaxed crystal is itself among the listed phases, one built by analogy with a form of BaYFeO₄.", "No moments survive from a start with parallel spins.", "The band gap is indirect, from a point near k = (0, 0, 0.33) to a point near k = (0.33, 0, 0). At their nearest, the two edges' k-points lie 0.25 Å⁻¹ apart. The least direct gap lies at a point near k = (0.33, 0, 0). Here k is in the reciprocal axes of the conventional cell."]}, "run_times": {"relaxation_and_ground_state": ["The learned potential PET-MAD, first guess at the structure, which DFT may not use (56 atoms): 15 s on 4 vCPUs (AMD EPYC).", "r²SCAN single point, 2 runs (56 atoms): 23 s (60 k-points) and 27 s (16 k-points, spin-polarised) on 16 vCPUs (AMD EPYC).", "r²SCAN relaxation (56 atoms, 16 k-points, 5 steps): 23 s on 16 vCPUs (AMD EPYC).", "r²SCAN single point with band energies, 3 runs (56 atoms, 16 k-points): from 17 s (bands at 8 k-points) to 45 s (bands at 43 k-points) on 16 vCPUs (AMD EPYC), summing to 88 s.", "Together these used 44 vCPU-minutes."]}}